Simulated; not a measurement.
{"formula": "Cs4SiS4", "space_group": "P4_2/nmc", "property": "relaxed structure and formation energy", "method": {"name": "r²SCAN+rVV10", "program": "dft"}, "notes": ["A learned potential took the relaxation's first steps, and DFT finished it. No distortion of lower symmetry was looked for, except any that an order of spins or orbitals brings, so the crystal may be unstable against one.", "The hull is built from a list of measured and predicted phases of these elements, in the same method. Most of those were relaxed by a learned potential and then loosely by DFT, which in a few left the potential's cell as it was.", "The formation energy is relative to bcc Cs, diamond Si and orthorhombic S₈.", "The gap in r²SCAN+rVV10 is typically 20 to 30% too narrow, by our tests."], "structure": {"origin_choice": 2, "cell": {"a": 9.431, "c": 7.062}, "sites": [["Cs", "8g", 0.25, 0.0331, 0.6011], ["Si", "2a", 0.75, 0.25, 0.75], ["S", "8g", 0.25, 0.5606, 0.0818]], "relaxed_in": "r²SCAN+rVV10", "before_relaxation": {"source": "a calculated one from the Alexandria database", "space_group": "P4_2/nmc", "origin_choice": 2, "cell": {"a": 9.616, "c": 7.232}, "sites": [["Cs", "8g", 0.25, 0.0282, 0.5964], ["Si", "2a", 0.75, 0.25, 0.75], ["S", "8g", 0.25, 0.5631, 0.0834]]}}, "values": {"formation_energy_eV_per_atom": -1.397, "energy_above_hull_meV_per_atom": 16, "cohesive_energy_eV_per_atom": 3.65, "band_gap_eV": 3.07, "gap_is_direct": false, "least_direct_gap_eV": 3.13, "density_g_per_cm3": 3.64, "volume_Å3_per_atom": 34.89, "magnetic_order": "none", "dimensions_of_bonding": 3, "is_polar": false, "nearest_neighbours_Å": {"Si–S": 2.14, "Cs–S": 3.46}, "neighbours": {"Cs": "6 S at 3.46 to 3.77 Å and 1 Si at 3.64 Å", "Si": "4 S at 2.14 Å [SiS₄ tetrahedron]", "S": "1 Si at 2.14 Å and 6 Cs at 3.46 to 3.77 Å"}, "lowest_mixture_of_other_formulas": [{"formula": "Cs2SiS3", "space_group": "C2/m", "share_of_atoms": 0.667, "formation_energy_eV_per_atom": -1.355, "structure_is_from": "the Materials Project"}, {"formula": "Cs2S", "space_group": "Pnma", "share_of_atoms": 0.333, "formation_energy_eV_per_atom": -1.279, "structure_is_from": "the Materials Project"}], "energy_above_that_mixture_meV_per_atom": -67}, "notes_on_the_results": {"notes": ["The crystal lies 16 meV per atom above another structure of this formula, one built by analogy with a form of Cs₄SiSe₄, in space group P-43n. That structure has a formation energy of −1.413 eV per atom and 35.2 Å³ per atom, and is listed with 72 atoms in its primitive cell. On its own mesh of k-points, that structure's gap is 3.3 eV in r²SCAN+rVV10.", "The relaxed crystal is itself among the listed phases, one from Alexandria.", "No moments survive from a start with parallel spins.", "The band gap is indirect, from Γ to a point near k = (0, 0, 0.35). The least direct gap lies at a point near k = (0, 0, 0.35). Here k is in the reciprocal axes of the conventional cell."], "on_the_method": {"known_error": "On compounds with a large volume per atom in our tests, it missed measured formation enthalpies by 0.06 eV per atom and volumes by 1.7% on average. Its competing phases and elements may have used any of our builds. Put on one zero, their energies agreed within 0.13 meV per atom in nine of ten, but about one magnetic run in fifty ended in another state."}}, "run_times": {"relaxation_and_ground_state": ["The learned potential PET-MAD, first guess at the structure, which DFT may not use (18 atoms): 14 s on 4 vCPUs (AMD EPYC).", "r²SCAN+rVV10 single point, 2 runs (18 atoms): 20 s (72 k-points) and 24 s (16 k-points, spin-polarised) on 4 vCPUs (Intel Xeon).", "r²SCAN+rVV10 relaxation (18 atoms, 16 k-points, 7 steps): 10 s on 16 vCPUs (AMD EPYC).", "r²SCAN+rVV10 single point with band energies, 2 runs (18 atoms, 16 k-points): 8 s (bands at 20 k-points) and 10 s (bands at 37 k-points) on 16 vCPUs (AMD EPYC).", "Together these used 11 vCPU-minutes."]}}